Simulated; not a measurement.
{"formula": "Cu2ZnAlSe4", "space_group": "I-42m", "property": "Bader charges", "method": {"name": "r²SCAN, with Bader's analysis of the density", "program": "our DFT code", "known_error": "In our tests on over 100 crystals, our DFT code's and VASP's mean charges of an element differed by 0.01 e in the median, and by about 0.3 e at most, in perchlorates, where our DFT code's match a calculation with all the electrons."}, "notes": ["A Bader charge is not an oxidation state: in a salt it's usually smaller, and in an alloy it also counts how the atoms share the space.", "Our own script averages the atoms' charges, and gives any maximum of the density on a bond between two like atoms of a non-metal or metalloid to those atoms.", "Electrons between the atoms, as in an electride, count as an atom's unless the density has a maximum there."], "structure": {"cell": {"a": 5.522, "c": 11.322}, "sites": [["Cu", "4d", 0, 0.5, 0.25], ["Zn", "2a", 0, 0, 0], ["Al", "2b", 0, 0, 0.5], ["Se", "8i", 0.2465, 0.2465, 0.3727]], "relaxed_in": "r²SCAN", "starting_structure": "a calculated one from the Alexandria database"}, "values": {"mean_charges_e": {"Cu": 0.48, "Zn": 0.81, "Al": 2.2, "Se": -0.99}, "mean_basin_volumes_Å3": {"Cu": 14.8, "Zn": 14.5, "Al": 6.5, "Se": 30.5}}, "ground_state": {"method": "r²SCAN", "program": "our DFT code", "energy_above_hull_meV_per_atom": 13, "magnetic_order": "none"}, "run_times": {"this_property": ["Our DFT code, r²SCAN single point with Bader charges (8 atoms, 600 k-points): 25 s on 4 vCPUs (AMD EPYC)."]}}